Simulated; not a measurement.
{"formula": "C14H18Cu2N2O14", "space_group": "P-1", "property": "band gap", "method": {"name": "HSE06, without phonons or spin–orbit coupling", "program": "dft", "known_error": "In our tests on nine magnetic oxides of copper, HSE06's gap was always wider than the measured one, by 1.4 eV on average."}, "notes": ["Excitations within a partly filled d shell can absorb light far below this gap.", "Coordinates of k are in the reciprocal axes of the conventional cell.", "The remaining notes are on the crystal's structure and ground state.", "r²SCAN binds monovalent Cu in oxides too weakly against divalent Cu and the metal, by about 0.1 eV for each Cu atom in our test against measurement. So it makes Cu₂O unstable against CuO and Cu, though the real one is stable.", "r²SCAN+rVV10 can choose the wrong magnetic order, or give one to a crystal that really has none."], "values": {"band_gap_eV": 3.72, "gap_type": "indirect, but nearly direct", "valence_top_at": "Γ", "conduction_bottom_at": "zone-boundary point k = (0, 0.5, 0.5)", "least_direct_gap_eV": 3.73, "least_direct_gap_at": "Γ", "sizes_of_the_largest_moments_within_atomic_spheres_μB": {"Cu": 0.76}}, "structure": {"cell": {"a": 7.175, "b": 8.08, "c": 9.041, "alpha": 72.38, "beta": 78.34, "gamma": 66.54}, "sites": [["N", "2i", 0.0986, 0.0697, 0.0668], ["H", "2i", -0.005, 0.3162, 0.8967], ["H", "2i", 0.1833, 0.8143, 0.2277], ["H", "2i", 0.164, 0.4936, 0.4839], ["H", "2i", 0.173, -0.0031, 0.6091], ["H", "2i", 0.2398, 0.156, 0.4986], ["H", "2i", 0.2846, 0.3826, 0.9181], ["H", "2i", 0.4729, 0.2929, 0.0271], ["H", "2i", 0.4353, 0.0739, 0.6952], ["H", "2i", 0.4765, 0.146, 0.8247], ["Cu", "2i", 0.2159, 0.1738, 0.1781], ["C", "2i", 0.0032, 0.8248, 0.0577], ["C", "2i", 0.1021, 0.8958, 0.1253], ["C", "2i", 0.1468, 0.6521, 0.7054], ["C", "2i", 0.3113, 0.4967, 0.4916], ["C", "2i", 0.3329, 0.5757, 0.6008], ["C", "2i", 0.4497, 0.3382, 0.2726], ["C", "2i", 0.4766, 0.4206, 0.3906], ["O", "2i", 0.0311, 0.8202, 0.6582], ["O", "2i", 0.1024, 0.5458, 0.828], ["O", "2i", 0.2363, 0.0842, 0.6064], ["O", "2i", 0.2905, 0.2945, 0.3001], ["O", "2i", 0.381, 0.2631, 0.9779], ["O", "2i", 0.4227, 0.6798, 0.843], ["O", "2i", 0.4568, 0.9164, 0.2595]], "relaxed_in": "r²SCAN+rVV10", "starting_structure": "a measured one from the Crystallography Open Database"}, "ground_state": {"method": "r²SCAN+rVV10", "program": "dft", "energy_above_hull_meV_per_atom": 152, "band_gap_eV": 1.47, "magnetic_order": "antiferromagnetic"}, "run_times": {"this_property": ["HSE06 single point with band energies (50 atoms, 18 k-points, bands at 7 k-points, spin-polarised): 2.9 min on 16 vCPUs (AMD EPYC)."]}}